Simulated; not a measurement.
{"formula": "Ca2MgNi3Ge4", "space_group": "P-4m2", "property": "plasma frequency and Fermi velocity", "method": {"name": "r²SCAN", "program": "The DFT code and BoltzTraP2 26.3.1", "known_error": "In our tests on 28 metals, its plasma frequencies missed the measured ones by 13% in the median and were mostly too high, most of all in the magnets Fe and FeSn, at 1.7 and 2.6 times the measured."}, "notes": ["BoltzTraP2 interpolated the bands from 720 irreducible k-points. The sums over the Fermi surface are at 300 K, without spin–orbit coupling. The plasma frequency is Drude's, unscreened. All electrons are taken to have one mean free path λ, which isn't calculated. Correlations that make electrons heavier are left out."], "structure": {"cell": {"a": 4.129, "c": 10.129}, "sites": [["Ca", "2g", 0, 0.5, 0.2604], ["Mg", "1a", 0, 0, 0], ["Ni", "1b", 0.5, 0.5, 0], ["Ni", "2g", 0, 0.5, 0.6163], ["Ge", "1c", 0.5, 0.5, 0.5], ["Ge", "1d", 0, 0, 0.5], ["Ge", "2g", 0, 0.5, 0.8482]], "relaxed_in": "r²SCAN", "starting_structure": "a calculated one from the Alexandria database"}, "values": {"plasma_frequency_eV": 4.72, "rms_fermi_velocity_1e5_m_per_s": 5.53, "resistivity_times_mean_free_path_1e-16_ohm_m2": 12.7, "lowest_plasma_frequency_eV": 3.67, "highest_plasma_frequency_eV": 5.17, "resistivity_times_mean_free_path_along_best_axis_1e-16_ohm_m2": 10.7, "resistivity_times_mean_free_path_along_worst_axis_1e-16_ohm_m2": 20.2}, "ground_state": {"method": "r²SCAN", "program": "dft", "energy_above_hull_meV_per_atom": 70, "magnetic_order": "none"}, "notes_on_the_results": {"notes": ["The plasma frequency is 5.17 eV in the ab plane and 3.67 along c, with a root mean square of 4.72. On their own k-mesh, these sums have 0.48 states per eV and atom at the Fermi level.", "The resistivity times λ is 10.7 × 10⁻¹⁶ Ω m² in the ab plane and 20.2 along c, with a harmonic mean of 12.7."]}, "run_times": {"this_property": ["r²SCAN single point with band energies (10 atoms, 256 k-points, bands at 56 k-points): 42 s on 4 vCPUs (Intel Xeon).", "r²SCAN single point with band energies, 6 runs (10 atoms, 256 k-points): from 16 s (bands at 126 k-points) to 55 s (bands at 320 k-points) on 16 vCPUs (Intel Xeon), summing to 3.1 min.", "BoltzTraP2, band interpolation and Boltzmann transport, 4 runs (10 atoms, 7 bands): from 2 s (56 irreducible k-points) to 5 s (720 irreducible k-points) on 4 vCPUs (AMD EPYC), summing to 13 s.", "Together these used 54 vCPU-minutes."]}}